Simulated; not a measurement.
{"formula": "C12H6Li2O4", "space_group": "P2_1/c", "property": "self-trapping of a carrier as a small polaron", "of": {"carrier": "hole"}, "method": {"name": "r²SCAN+rVV10 supercell at one k-point, searched from several distortions in PBEsol, with the carrier's self-interaction avoided by taking its energy from an orbital of the distorted, neutral cell and its forces from a run with a twentieth of it, and corrected for the cell's size", "program": "VASP 6.6.1, with our DFT code for the permittivities, and pydefect 0.10.1 for the correction", "known_error": "In 34 cases in oxides and halides, of which only three were free holes, it agreed with measurement on whether a carrier traps itself."}, "notes": ["The remaining notes are on the crystal's structure and ground state.", "The gap in r²SCAN+rVV10 is typically 20 to 30% too narrow, by our tests."], "caution": "Some of these results are doubtful; see the notes after them.", "structure": {"cell": {"a": 10.192, "b": 5.347, "c": 8.355, "beta": 100.76}, "sites": [["Li", "4e", 0.014, 0.1144, 0.147], ["H", "4e", 0.2732, 0.1774, 0.208], ["H", "4e", 0.2979, 0.6449, 0.4416], ["H", "4e", 0.497, 0.0545, 0.1673], ["C", "4e", 0.1401, 0.611, 0.1127], ["C", "4e", 0.2713, 0.5258, 0.0759], ["C", "4e", 0.3281, 0.2032, 0.6391], ["C", "4e", 0.3415, 0.6792, 0.9892], ["C", "4e", 0.4533, 0.2288, 0.1177], ["C", "4e", 0.4711, 0.6146, 0.9668], ["O", "4e", 0.0776, 0.0351, 0.6913], ["O", "4e", 0.1005, 0.6716, 0.5683]], "relaxed_in": "r²SCAN+rVV10", "starting_structure": "a measured one from the Crystallography Open Database"}, "values": {"trapping_energy_eV": null}, "ground_state": {"method": "r²SCAN+rVV10", "program": "our DFT code", "energy_above_hull_meV_per_atom": 140, "magnetic_order": "none"}, "notes_on_the_results": {"notes": ["The supercell has 96 atoms, and its images lie 9.9 Å apart. In that cell, at one mean-value k-point, away from Γ, VASP relaxed seven starting distortions with PBEsol, and then with r²SCAN+rVV10 the lowest that stayed localised. In r²SCAN+rVV10, at that k-point, the undistorted cell's highest filled orbital is 93% on C and 6% on O, counting only what lies within spheres about the atoms. The hole's level is the energy of the highest filled orbital of the distorted, neutral cell.", "The numbers below aren't settled, and the hole may not be trapped at all, since it is spread over many atoms, and bound only by the correction for the cell's size.", "The hole may trap itself, but gains only 0.10 eV over a free one at the valence-band top, which is within this method's error. Its level lies 0.34 eV above that edge, and the distortion costs 0.24 eV of that.", "12% of its orbital is on one C, with 49% in all on five more C nearby. The first C's bond to H, of 1.08 Å, hardly changes, and its 2 bonds to C, of 1.37 to 1.41 Å, change by between −0.01 and +0.02 Å.", "These energies already include pydefect's correction for the cell's small size, mostly for the ions' polarisation beyond it. It lowers the hole's energy by 0.15 eV and deepens its level by 0.32 eV, but those parts depend on the supercell, and only the totals belong to the crystal. The correction uses a high-frequency permittivity of 2.4 to 4.0 by axis, and a static permittivity of 3.3 to 5.7 by axis.", "Hopping barrier: not settled, since at a hop's midpoint the carrier spreads too far for this cell to show whether it is still bound.", "The remaining notes are on the crystal's structure and ground state.", "Its volume ends 5% smaller than in the measured structure from which it began."]}, "run_times": {"this_property": ["Our DFT code, r²SCAN single point, 2 runs (48 atoms): 7 s (24 k-points) and 11 s (96 k-points) on 16 vCPUs (AMD EPYC).", "Our DFT code, r²SCAN single point with band energies, 3 runs (48 atoms, 24 k-points): from 14 s (bands at 48 k-points) to 15 s (bands at 74 k-points) on 16 vCPUs (AMD EPYC), summing to 43 s.", "Our DFT code, r²SCAN DFPT Γ-point phonons, permittivity and Born charges with their ground state (48 atoms, 36 k-points, further k-points of its own for the field's response): 3.9 min on 16 vCPUs (Intel Xeon).", "pydefect, finite-size charge corrections, 4 runs: 3 to 7 s each on 4 vCPUs (AMD EPYC), summing to 17 s."]}}